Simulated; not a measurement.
{"formula": "YNiGe3", "space_group": "Cmmm", "property": "formation and cohesive energy", "units": {"formation energy": "eV per atom", "cohesive energy": "eV per atom"}, "notes": ["These energies are for 0 K, without zero-point motion, and without spin–orbit coupling unless their method names it.", "The starting structure is a calculated one from the Materials Project, with 10 atoms in the primitive cell.", "A method without structure_from relaxed the crystal itself. Its time sums all of its runs on this crystal, with any search of magnetic orders. A method with structure_from starts from that ground state, whose runs its time leaves out, and so does one with relaxed_again_from, which then relaxes the crystal by its own method. Runs on elements and free atoms, which many crystals share, are mostly left out too. Machines differ, so like runs' times can differ severalfold. K-points are counted before symmetry."], "notes_on_several_methods": [{"methods": ["B3LYP", "HSE06", "HSE06+D3", "HSEsol", "PBE0", "r²SCAN0", "r²SCANh"], "note": "Elemental Ni's magnetic order and energy are in doubt, since its d orbitals have several states. In our tests in HSE06, a ferromagnet of lower symmetry lay 0.05 eV per atom below the cubic one that was compared."}], "calculated": {"the local density approximation": [{"method": "LDA", "program": "our DFT code", "notes": ["Its PAW files were made for PBE, and in tests two programs' LDA formation energies typically differed by 0.01 eV per atom, and by 0.02 in oxides."], "values": {"formation energy": -0.683}, "vCPU_hours": 0.15, "longest_run": "Our DFT code, LDA relaxation (10 atoms, 243 k-points, 5 steps): 16 s on 4 vCPUs (AMD EPYC)"}], "GGAs": [{"method": "BLYP", "program": "our DFT code", "values": {"formation energy": -0.458}, "vCPU_hours": 0.59, "longest_run": "Our DFT code, BLYP single point (10 atoms, 243 k-points, spin-polarised, light settings): 22 s on 4 vCPUs (AMD EPYC)"}, {"method": "PBE", "program": "our DFT code", "values": {"formation energy": -0.584}, "vCPU_hours": 0.66, "longest_run": "Our DFT code, PBE relaxation (10 atoms, 560 k-points, 4 steps): 23 s on 16 vCPUs (AMD EPYC)"}, {"method": "PBEsol", "program": "our DFT code", "values": {"formation energy": -0.661}, "vCPU_hours": 0.48, "longest_run": "Our DFT code, PBEsol single point (10 atoms, 243 k-points, spin-polarised, light settings): 22 s on 4 vCPUs (AMD EPYC)"}, {"method": "revPBE", "program": "our DFT code", "values": {"formation energy": -0.557}, "vCPU_hours": 0.46, "longest_run": "Our DFT code, revPBE single point (10 atoms, 243 k-points, spin-polarised, light settings): 24 s on 4 vCPUs (AMD EPYC)"}, {"method": "RPBE", "program": "our DFT code", "values": {"formation energy": -0.545}, "vCPU_hours": 0.61, "longest_run": "Our DFT code, RPBE single point (20 atoms, 100 k-points, spin-polarised, light settings): 26 s on 16 vCPUs (Intel Xeon)"}], "GGAs with dispersion forces": [{"method": "BEEF-vdW", "program": "VASP 6.6.1", "values": {"formation energy": -0.528}}, {"method": "optB86b-vdW", "program": "VASP 6.6.1", "values": {"formation energy": -0.62}}, {"method": "PBE+D3", "program": "our DFT code", "values": {"formation energy": -0.646}, "vCPU_hours": 0.48, "longest_run": "Our DFT code, PBE+D3 single point (10 atoms, 243 k-points, spin-polarised, light settings): 22 s on 4 vCPUs (AMD EPYC)"}, {"method": "rev-vdW-DF2", "program": "VASP 6.6.1", "values": {"formation energy": -0.608}}, {"method": "revPBE+D3", "program": "our DFT code", "values": {"formation energy": -0.669}, "vCPU_hours": 0.56, "longest_run": "Our DFT code, revPBE+D3 single point with band energies (10 atoms, 240 k-points, bands at 212 k-points): 24 s on 16 vCPUs (Intel Xeon)"}, {"method": "rVV10", "program": "VASP 6.6.1", "values": {"formation energy": -0.513}}, {"method": "vdW-DF-cx", "program": "VASP 6.6.1", "values": {"formation energy": -0.652}}, {"method": "vdW-DF2", "program": "VASP 6.6.1", "values": {"formation energy": -0.395}}, {"method": "vdW-DF3-opt2", "program": "VASP 6.6.1", "values": {"formation energy": -0.614}}], "meta-GGAs": [{"method": "LAK", "program": "VASP 6.6.1", "values": {"formation energy": -0.471}, "notes_on_the_results": {"notes": ["Its formation energy is from hcp Y (space group P6_3/mmc, ferromagnetic in LAK, unlike the real metal), ferromagnetic fcc Ni (space group Fm-3m) and Ge (space group Fd-3m)."]}}, {"method": "MS2", "program": "VASP 6.6.1", "values": {"formation energy": -0.634}, "notes_on_the_results": {"notes": ["Its formation energy is from hcp Y (space group P6_3/mmc, ferromagnetic in MS2, unlike the real metal), ferromagnetic fcc Ni (space group Fm-3m) and Ge (space group Fd-3m)."]}}, {"method": "revTPSS", "program": "VASP 6.6.1", "notes": ["In our tests this functional took one or more elements, which it isn't run on, to energies that seem too low by over 0.1 eV per atom. A compound could do the same."], "values": {"formation energy": -0.682}}, {"method": "r²SCAN", "program": "our DFT code", "values": {"formation energy": -0.607, "cohesive energy": 4.69}, "vCPU_hours": 0.58, "longest_run": "Our DFT code, r²SCAN single point (10 atoms, 243 k-points, spin-polarised, light settings): 27 s on 4 vCPUs (AMD EPYC)", "notes_on_the_results": {"notes": ["Its formation energy is from hcp Y (space group P6_3/mmc, ferromagnetic in r²SCAN, unlike the real metal; the moments lower it by about 40 meV per atom), ferromagnetic fcc Ni (space group Fm-3m) and Ge (space group Fd-3m)."]}}, {"method": "r²SCAN", "program": "VASP 6.6.1", "values": {"formation energy": -0.609, "cohesive energy": 4.68}, "notes_on_the_results": {"notes": ["Its formation energy is from hcp Y (space group P6_3/mmc, ferromagnetic in r²SCAN, unlike the real metal; the moments lower it by about 40 meV per atom), ferromagnetic fcc Ni (space group Fm-3m) and Ge (space group Fd-3m)."]}}, {"method": "r²SCAN+D3", "program": "our DFT code", "values": {"formation energy": -0.636}, "vCPU_hours": 0.64, "longest_run": "Our DFT code, r²SCAN+D3 single point (10 atoms, 243 k-points, spin-polarised, light settings): 29 s on 4 vCPUs (AMD EPYC)", "notes_on_the_results": {"notes": ["Its formation energy is from hcp Y (space group P6_3/mmc, ferromagnetic in r²SCAN+D3, unlike the real metal; the moments lower it by about 40 meV per atom), ferromagnetic fcc Ni (space group Fm-3m) and Ge (space group Fd-3m)."]}}, {"method": "r²SCAN+D4", "program": "our DFT code", "values": {"formation energy": -0.621}, "vCPU_hours": 0.53, "longest_run": "Our DFT code, r²SCAN+D4 single point (10 atoms, 243 k-points, spin-polarised, light settings): 23 s on 4 vCPUs (AMD EPYC)", "notes_on_the_results": {"notes": ["Its formation energy is from hcp Y (space group P6_3/mmc, ferromagnetic in r²SCAN+D4, unlike the real metal; the moments lower it by about 40 meV per atom), ferromagnetic fcc Ni (space group Fm-3m) and Ge (space group Fd-3m)."]}}, {"method": "r²SCAN+rVV10", "program": "our DFT code", "values": {"formation energy": -0.633, "cohesive energy": 4.92}, "vCPU_hours": 0.95, "longest_run": "Our DFT code, r²SCAN+rVV10 single point (20 atoms, 144 k-points, spin-polarised, light settings): 40 s on 16 vCPUs (Intel Xeon)", "notes_on_the_results": {"notes": ["Its formation energy is from hcp Y (space group P6_3/mmc, ferromagnetic in r²SCAN+rVV10, unlike the real metal; the moments lower it by about 40 meV per atom), ferromagnetic fcc Ni (space group Fm-3m) and Ge (space group Fd-3m)."]}}], "hybrid functionals": [{"method": "B3LYP", "program": "our DFT code", "values": {"formation energy": -0.524}, "vCPU_hours": 4.9, "longest_run": "Our DFT code, B3LYP relaxation (10 atoms, 72 k-points, 5 steps): 4.8 min on 16 vCPUs (AMD EPYC)", "notes_on_the_results": {"notes": ["Its formation energy is from hcp Y (space group P6_3/mmc, antiferromagnetic in the lowest state that our search found in B3LYP, unlike the real metal), ferromagnetic fcc Ni (space group Fm-3m) and Ge (space group Fd-3m)."]}}, {"method": "HSE06", "program": "our DFT code", "values": {"formation energy": -0.639}, "vCPU_hours": 4.1, "longest_run": "Our DFT code, HSE06 single point (10 atoms, 72 k-points, spin-polarised): 4.8 min on 16 vCPUs (AMD EPYC)", "notes_on_the_results": {"notes": ["Its formation energy is from hcp Y (space group P6_3/mmc, ferromagnetic in the lowest state that our search found in HSE06, unlike the real metal; the moments lower it by about 50 meV per atom), fcc Ni (space group Fm-3m, antiferromagnetic in the lowest state that our search found in HSE06, unlike the real metal) and Ge (space group Fd-3m)."]}}, {"method": "HSE06+D3", "program": "our DFT code", "values": {"formation energy": -0.74}, "vCPU_hours": 4.5, "longest_run": "Our DFT code, HSE06+D3 relaxation (10 atoms, 72 k-points, 6 steps): 5.5 min on 16 vCPUs (AMD EPYC)", "notes_on_the_results": {"notes": ["Its formation energy is from hcp Y (space group P6_3/mmc, antiferromagnetic in the lowest state that our search found in HSE06+D3, unlike the real metal), ferromagnetic fcc Ni (space group Fm-3m) and Ge (space group Fd-3m)."]}}, {"method": "HSEsol", "program": "our DFT code", "values": {"formation energy": -0.696}, "vCPU_hours": 5.4, "longest_run": "Our DFT code, HSEsol relaxation (10 atoms, 72 k-points, 6 steps): 8.7 min on 16 vCPUs (Intel Xeon)", "notes_on_the_results": {"notes": ["Its formation energy is from hcp Y (space group P6_3/mmc, ferromagnetic in the lowest state that our search found in HSEsol, unlike the real metal), ferromagnetic fcc Ni (space group Fm-3m) and Ge (space group Fd-3m)."]}}, {"method": "PBE0", "program": "our DFT code", "values": {"formation energy": -0.635}, "vCPU_hours": 5.0, "longest_run": "Our DFT code, PBE0 single point (10 atoms, 72 k-points, spin-polarised): 8.2 min on 16 vCPUs (Intel Xeon)", "notes_on_the_results": {"notes": ["Its formation energy is from hcp Y (space group P6_3/mmc, ferromagnetic in the lowest state that our search found in PBE0, unlike the real metal), fcc Ni (space group Fm-3m, antiferromagnetic in the lowest state that our search found in PBE0, unlike the real metal) and Ge (space group Fd-3m)."]}}, {"method": "r²SCAN0", "program": "our DFT code", "values": {"formation energy": -0.606}, "vCPU_hours": 6.9, "longest_run": "Our DFT code, r²SCAN0 single point (10 atoms, 72 k-points, spin-polarised): 8.8 min on 16 vCPUs (AMD EPYC)", "notes_on_the_results": {"notes": ["Its formation energy is from hcp Y (space group P6_3/mmc, antiferromagnetic in the lowest state that our search found in r²SCAN0, unlike the real metal), fcc Ni (space group Fm-3m, antiferromagnetic in the lowest state that our search found in r²SCAN0, unlike the real metal) and Ge (space group Fd-3m)."]}}, {"method": "r²SCANh", "program": "our DFT code", "values": {"formation energy": -0.622}, "vCPU_hours": 4.7, "longest_run": "Our DFT code, r²SCANh single point (10 atoms, 72 k-points, spin-polarised): 5.8 min on 16 vCPUs (AMD EPYC)", "notes_on_the_results": {"notes": ["Its formation energy is from hcp Y (space group P6_3/mmc, ferromagnetic in the lowest state that our search found in r²SCANh, unlike the real metal; the moments lower it by about 75 meV per atom), ferromagnetic fcc Ni (space group Fm-3m) and Ge (space group Fd-3m)."]}}]}, "without_a_value": [{"methods": ["AM05 in VASP"], "why": "Our set-up doesn't run it."}, {"methods": ["optB88-vdW in VASP"], "why": "Our set-up doesn't run it."}, {"methods": ["PBE+U in our DFT code"], "why": "Our set-up doesn't run it: PBE+U's Hubbard U and elements' energies were fitted to oxides, and don't hold in an alloy."}, {"methods": ["SCAN in VASP"], "why": "Our set-up doesn't run it."}, {"methods": ["OFR2 in VASP"], "why": "Our set-up doesn't run it."}]}